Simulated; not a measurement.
{"formula": "Sr2AgAu6Ge", "space_group": "C2/m", "property": "optical response and colour of a metal", "method": {"name": "r²SCAN", "program": "dft", "known_error": "In our tests on 21 metals, its reflectance near 633 nm missed the measured one by 4 percentage points in the median, but by 19 to 28 in copper, TiN and AuAl₂, and in an earlier test by 38 in VN."}, "notes": ["The spectrum is that of independent particles, without local fields or spin–orbit coupling. The free electrons' damping isn't calculated, but taken as 0.1 eV. The transitions between bands are smeared by 0.1 eV, and their lifetimes, which would smooth peaks and dips, are left out.", "A reflectance is a flat surface's at normal incidence, and the colour is that of its mirror reflection in daylight. They and ε are means over polarisations. The film is free-standing and has that mean ε, and the sunlight is AM1.5G. The sphere is far smaller than the wavelength, and a value for a range is a mean over photon energy.", "r²SCAN puts the filled d bands of Au too high, so any transitions from them begin too low, in a true metal by some tenths of an eV.", "The lowest plasmon is taken as the first energy at which ε₁ rises through zero with an ε₂ under 2, or under 5 if that zero is sharp."], "structure": {"cell": {"a": 12.615, "b": 5.543, "c": 9.059, "beta": 131.66}, "sites": [["Sr", "4i", 0.2624, 0, 0.8029], ["Ag", "2a", 0, 0, 0], ["Au", "4i", 0.2481, 0, 0.3958], ["Au", "8j", 0.0023, 0.2487, 0.742], ["Ge", "2d", 0, 0.5, 0.5]], "relaxed_in": "r²SCAN", "starting_structure": "a calculated one from the Alexandria database"}, "values": {"unscreened_plasma_energy_of_free_electrons_eV": 3.79, "least_unscreened_plasma_energy_over_polarisations_eV": 2.76, "polarisation_of_plasmon_and_onset": "in the direction in which the crystal conducts best", "lowest_plasmon_eV": null, "interband_onset_eV": null, "reflectance_percent": {"450 nm": 61, "550 nm": 63, "633 nm": 66, "650 nm": 66}, "permittivity_at_633_nm": {"ε1": -11, "ε2": 16}, "interband_ε2": {"0.5 eV": 68, "0.75 eV": 47, "1 eV": 38, "1.25 eV": 27, "1.5 eV": 23, "2 eV": 15, "3 eV": 5.9, "5 eV": 4.4}, "plasmonic_quality_−ε1/ε2_at_633_nm": 0.67, "colour_CIELAB": {"L*": 84, "a*": 1, "b*": 3, "C*": 3}, "sunlight_absorbed_by_an_opaque_piece_percent": 35, "daylight_through_a_10_nm_film_percent": 31, "width_of_hyperbolic_range_eV": 0.0, "absorption_of_a_small_sphere_in_water_um2_per_um3": {"400 to 700 nm": 26, "700 to 1350 nm": 4.6}, "mean_interband_ε2_from_800_to_2500_nm": 38}, "ground_state": {"method": "r²SCAN", "program": "dft", "energy_above_hull_meV_per_atom": 104, "magnetic_order": "none"}, "notes_on_the_results": {"notes": ["The free electrons' plasma energy is 3.79 eV (4.5 at 19° from c, 3.9 along b and 2.8 at 60° from a). The plasmon is given for light polarised in the direction in which the crystal conducts best. That polarisation's ε₁ first rises through zero at 5.19 eV, but with an ε₂ of 3.8 that is too damped to count as a plasmon. With such a loss a zero counts only if its width is under a fifth of its energy, and this one's width is more than that energy. That polarisation has no plasmon up to 23 eV.", "For light polarised in the direction in which the crystal conducts best, the ε₂ of the transitions between bands is already over 1 at 0.3 eV, the lowest energy that is looked at, so no onset is given.", "At 633 nm, by axis, ε is −18 + 17i at 9° from a, −9.4 + 16i nearly perpendicular to the ab plane and −6.0 + 16i along b. Depending on the polarisation, the reflectance runs from 59 to 70%, a contrast of 12 points by the unrounded values.", "The absorption of a small sphere of it in water has no strong, clear peak between 0.5 and 5 eV, but rises to 81 μm² per μm³ by 5 eV. The sphere's plasmon needs ε₁ near −3.5 and a small ε₂.", "From 6.38 eV to 7.51 eV, ε₁ is negative for one polarisation and positive for another, and that is the widest of several such stretches. But to count as hyperbolic it has to be larger in size than ε₂ in both, and no such range is 0.05 eV wide. Within that stretch it comes nearest at 6.88 eV, where ε is −0.28 + 2.6i along b and 0.31 + 3.0i at 7° from c."]}, "run_times": {"this_property": ["r²SCAN single point with independent-particle optics (10 atoms, 256 k-points, 128-point k-mesh for the optics, 162 bands, k·p interpolation between the k-points): 70 s on 16 vCPUs (Intel Xeon)."]}}